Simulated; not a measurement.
{"formula": "BaMoO4", "space_group": "I4_1/a", "property": "point defect", "of": {"defect": "interstitial Ba"}, "method": {"name": "r²SCAN supercell at one k-point, searched from several starting structures in PBEsol, relaxed in VASP, given its energies by single points in our DFT code, corrected for its size, and set against HSE06's band edges", "program": "VASP 6.6.1 for the supercells' structures, with our DFT code for their energies, our DFT code for the band edges and the permittivity, and pydefect 0.10.1 for the correction", "known_error": "This sort of defect wasn't checked systematically, but donors' levels deeper than 0.1 eV were 0.4 eV from measured ones on average, and anion vacancies' 0.6 eV; formation energies were 0.5 eV off for Schottky and Frenkel pairs, nearly all in halides, and a like calculation of neutral oxygen vacancies was 0.8 eV off. All those tests but the oxygen vacancies' had VASP's energies for the supercells, and not our DFT code's. The cells weren't relaxed again in our DFT code, which would usually change the energies only slightly. A capture's relaxation and emission peak are more sensitive to that."}, "notes": ["Charges from +2 to −2 were calculated, in a supercell of 60 atoms whose images lie 10.9 Å apart. There, at one mean-value k-point, away from Γ, VASP relaxed eleven defect structures with PBEsol, and then, with r²SCAN, the best at each charge that the defect held. A relaxation stops, often at its first step in the second functional, once it is predicted to gain under 4 meV more in the first or 8 meV in the second, and that gain is counted. One that runs out of steps may have up to 50 meV left. The size correction (after Kumagai and Oba) uses a static permittivity of 8.0 to 10.2 by axis.", "Only its likeliest places were calculated, so a lower one may have been missed. Only the nearest neighbours are listed, so longer bonds may be left out. In such a compound of Mo, HSE06's gap may be too wide as well as too narrow, and the levels' depths err with it. The edges' error also passes into the formation energies of charged states, and of those with a shallow or localised carrier.", "The remaining notes are on the crystal's structure and ground state.", "In a wide-gap oxide of Ti, V, Nb, Ta, Mo or W, the gap in r²SCAN is typically 0 to 15% below the measured edge of absorption, by our tests."], "caution": "Some of these results are doubtful; see the notes after them.", "structure": {"origin_choice": 2, "cell": {"a": 5.616, "c": 12.758}, "sites": [["Ba", "4a", 0, 0.25, 0.125], ["Mo", "4b", 0, 0.25, 0.625], ["O", "16f", 0.1208, 0.0177, 0.7025]], "relaxed_in": "r²SCAN", "starting_structure": "a measured one from the Crystallography Open Database"}, "values": {"host_band_gap_eV": 5.58, "stable_charges": [2, 1, 0], "further_charges_may_be_stable": true, "transition_levels": [{"charges": "+2/+1", "above_valence_band_eV": 4.07, "below_conduction_band_eV": 1.51}, {"charges": "+1/0", "above_valence_band_eV": 4.68, "below_conduction_band_eV": 0.91}], "formation_energy_with_fermi_level_at_valence_band_top_eV": {"+2": -3.92, "+1": 0.15, "0": 4.83}, "formation_energy_with_fermi_level_in_mid_gap_eV": 1.66, "growth_for_these_energies": {"favours_the_defect": "most", "chemical_potentials_from_elements_at_0_K_eV": {"Ba": -2.66}, "in_equilibrium_with": ["solid Ba₂MoO₅ (structure by analogy)", "solid BaMoO₃ from the Materials Project"]}, "opposite_growth": {"chemical_potentials_from_elements_at_0_K_eV": {"Ba": -7.19}, "in_equilibrium_with": ["O₂ gas at 1000 K and 1 bar", "solid MoO₃ from the Materials Project"], "adds_to_formation_energy_eV": 4.53}, "unpaired_electrons": {"+2": 0, "+1": 1, "0": 0}, "capture_of_a_carrier": {"charge_before": 1, "captures": "hole", "zero_phonon_line_eV": 4.07, "relaxation_energy_eV": 1.51, "mean_phonon_energy_meV": null, "huang_rhys_factor": null, "classical_barrier_to_nonradiative_capture_eV": null, "emission_peak_if_radiative_eV": 2.56, "emission_width_at_300_K_eV": 0.77}}, "ground_state": {"method": "r²SCAN", "program": "our DFT code", "energy_above_hull_meV_per_atom": 0, "magnetic_order": "none"}, "notes_on_the_results": {"notes": ["Aligned by the mean electrostatic potential, HSE06's valence-band top lies 0.71 eV below r²SCAN's, and its conduction-band bottom 0.38 eV above r²SCAN's, whose gap is 4.49 eV with the supercell's settings. Unless it is said below, a deep level stays put while those edges move, so its depth changes by that edge's shift.", "The formation energies and levels are from single points in our DFT code with r²SCAN, at the same k-point, on the structures that VASP relaxed: the perfect cell's and the defect's at charges of +2, +1, 0, −1 and −2. The elements' energies are our DFT code's too, as the chemical potentials are. The structures, the spins, the orbitals that decide which states count and the relaxation that follows a capture are VASP's. So are r²SCAN's own gap and band edges above, and the energy by which the perfect crystal traps a carrier, which therefore compares only roughly with the energies here.", "At a charge of +2, it has 7 O at 2.51 to 2.94 Å, and one Ba atom has moved 1.1 Å away from it. At a charge of +1, with one unpaired electron and 75% of the atoms' spin on one Mo, it has 6 O at 2.55 to 2.65 Å. At a charge of 0, it has 6 O at 2.61 to 2.65 Å and 1 Mo at 2.91 Å, and 4 O atoms have moved 0.6 to 0.7 Å off their sites. At a charge of −1, with one unpaired electron and 79% of the atoms' spin on two Mo, it has 6 O at 2.63 Å and 1 Mo at 2.93 Å, and 4 O atoms have moved 0.7 to 0.8 Å off their sites.", "From its element at 0 K, whatever else that would form, it costs 2.66 eV less.", "At a charge of +1 the defect can capture a hole from the valence-band top, which frees 4.07 eV. The atoms then move, and give 1.51 eV to phonons, so the emission peaks at 2.56 eV. Of that relaxation, 0.32 eV is the correction for the cell's size, mostly for the ions' polarisation beyond it. The motion and its forces are only those within the cell. By the forces that set off that motion, the phonons' mean energy is 58 meV, and so the Huang–Rhys factor is 26. That makes the band 0.70 eV wide at half its height in the cold, and 0.77 eV at 300 K. The two states' parabolas cross 1.1 eV up, which is the classical barrier to capture without light. Any error in HSE06's gap passes into these energies. The atoms' path between the two charges isn't known, so the phonons' energy, the Huang–Rhys factor and the barrier can't be trusted. The hole is taken from its band's edge, though by this method it first traps itself in this crystal, by 0.67 eV, which would lower the zero-phonon line by as much. In our tests in GaN, this method's emission peaks were 0.15 to 0.9 eV too low.", "At a charge of −1, but for the move of the conduction-band bottom to HSE06's, electrons are bound hardly more deeply than in the perfect crystal, if at all, and may lie on the host. So that charge isn't counted. Whether a charge more negative than 0 is stable isn't known, since that turns on an energy that this method can't give.", "These numbers aren't settled, and are only for information. With the Fermi level at the valence-band top, the formation energy came out at 9.87 eV at a charge of −1 and 15.68 eV at −2. Counted from the valence-band top, the runs put the level (0/−1) at 5.05 eV.", "O₂ is taken as no richer than at 1000 K and 1 bar, and all else is at 0 K. With the Fermi level less than 1.96 eV above the valence-band top its energy is below zero, so it would form until it had pushed the Fermi level back.", "The remaining notes are on the crystal's structure and ground state.", "Learned potentials relaxed some other structures of this formula and put them higher, and DFT didn't calculate them, so one may still be lower."]}, "run_times": {"this_property": ["Our DFT code, r²SCAN single point, 7 runs: from 4 s (12 atoms, 4×4×4 k-mesh) to 2.8 min (61 atoms, 1 k-point, spin-polarised, charged cell) on 4 vCPUs, summing to 6.9 min.", "Our DFT code, HSE06 single point with band energies (12 atoms, 32 k-points, bands at 1 k-point): 16 s on 16 vCPUs (AMD EPYC).", "Our DFT code, r²SCAN single point with band energies (12 atoms, 5×5×5 k-mesh, bands at 4 k-points): 7 s on 4 vCPUs (Intel Xeon).", "Our DFT code, r²SCAN DFPT Γ-point phonons, permittivity and Born charges with their ground state (12 atoms, 4×4×4 k-mesh, 4×4×4 k-mesh for the density and further k-points of its own for the field's response): 12 s on 16 vCPUs (AMD EPYC).", "pydefect, finite-size charge corrections, 14 runs: 2 to 3 s each on 4 vCPUs, summing to 34 s.", "Its runs, timed or not, include those on the perfect crystal, and any on an element, but not those behind its hull of competing phases."]}}